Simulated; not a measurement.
{"material": "amorphous Y₂O₃", "defect": "Nb in place of Y", "method": "These results are calculated by density functional theory, in the hybrid HSE06 unless a key names another functional. The film is modelled by 6 periodic cells, with no surface, which were chosen from 12 for a low energy and a wide gap. First the learned potential PET-MAD-S 1.6 quenched them from the melt at about 600 K/ps, with springs to keep hot anions from pairing. r²SCAN then aged each by keeping whichever of over 100 local disturbances lowered it, and r²SCAN+rVV10 relaxed it to zero stress. Plain r²SCAN then relaxed its atoms once more. Each site is a random Y atom of a cell. The film only relaxes about the defect, and isn't melted or annealed with it, so an impurity that was there during growth may be bonded otherwise. Our plane-wave PAW DFT code relaxed each charge at fixed volume and spin, first in r²SCAN (500 eV) from distorted starts and from the neighbouring charges' structures, and then in HSE06 (450 eV) from the best of those, at the k-point (¼, ¼, ¼), with Γ too for the band edges. Spin–orbit coupling and zero-point motion are left out. Charged cells have Kumagai and Oba's correction, and vertical levels that of Gake et al., both in our own code, with the film's dielectric constants from perturbation theory in r²SCAN, at Γ in one to three of its cells.", "known_error": "In our tests, mostly on vacancies, H and main-group guests in oxides and nitrides, a site's thermodynamic level in HSE06 moved by 0.05 eV in VASP at the same structures (root mean square), by 0.2 in a cell four times as large, and by 0.2 with 60% more starts, which moved a mean of six sites by 0.1. Most hardly moved, and a few by 1 eV or more. Those starts moved HSE06's vertical levels by 0.4 eV, and formation energies in both HSE06 and r²SCAN by 0.2, apart from two sites in Si₃N₄. Where we compared them, HSE06's gaps of such cells lay from about 1.5 eV under measured ones (SiO₂ and AlN) to about 1 over (Nb₂O₅), so whether a level near an edge is in a real film's gap isn't settled.", "check_against_measurements": "In HSE06, eleven vertical levels in amorphous oxides were 0.9 eV from measured absorption, photoemission and detrapping energies (root mean square), which misses our bar of 0.6, though an absorption also has the attraction that these leave out. The error in a change was 1.2 eV, against 2.1 for predicting none. HSE06's thermodynamic levels in two silicate glasses failed against redox potentials in melts: under 80% of pairs were in order, and changes were worse than predicting none. A melt compensates each charge and these cells don't, and the errors follow the defect's charge, by about 1 eV for each unit.", "definitions": "A level is the Fermi level at which two relaxed charges are equal in energy, whatever barrier lies between them. A vertical level keeps the atoms of its first charge, and has no attraction between electron and hole. Each method's edges are its own highest filled and lowest empty levels of the same cell with nothing added. They can be tail states, and they and the film's own traps can lie on the miscoordinated atoms that a fast quench leaves. U is the level at which a charge gains an electron less that at which it loses one. It is given only at sites where every carrier is on or beside the defect, and the spin on the Nb changes in both steps with no bond between anions made or broken, so its mean needn't be the difference of the mean levels. A carrier counts as spread if under about half of it lies in a sphere of 15 atoms' volume. So small a cell can't hold a shallow, hydrogen-like state. A state with no unpaired electron is spin-restricted. Each method has its own state of each charge, which is the lowest that it found, except that one with a spread carrier has to be 0.7 eV lower to count, and one with a carrier trapped elsewhere 0.5 eV. Charges that weren't tried can be lower, as the film itself can trap further carriers. A bond is any contact within 0.45 Å of the covalent radii's sum that no third atom bridges at over 80°. Formation energies have the Fermi level at the method's own valence edge, and exchange atoms with bcc Nb and hcp Y. They leave out what the glass itself gained, where undoing the defect shows a gain. If the Nb held all the change, its formal valence would be the charge plus 3. An atom's spin or share is that in its Voronoi cell.", "charges_tried": ["+2", "+1", "0", "−1"], "site": "2 of 6", "place_angstrom": [2.81, -0.21, 11.18], "bonds_of_the_Y_that_was_there_in_r2scan": "O at 2.18, O at 2.19, O at 2.25, O at 2.28, O at 2.33, O at 2.42 Å", "the_host_cells_atoms_by_number_of_bonds_in_r2scan": {"O": {"3": 4, "4": 47, "5": 11, "6": 1}, "Y": {"5": 3, "6": 27, "7": 12}}, "structure_before_relaxing_made_from_the_r2scan_host": {"lattice_angstrom": [[11.455, 0.092, 0.089], [0.092, 11.572, -0.126], [0.09, -0.124, 11.455]], "positions_angstrom": {"O1": [4.15, 7.59, 1.45], "O2": [3.32, 0.15, 6.39], "O3": [8.5, 4.75, 6.51], "O4": [3.83, 10.41, 1.2], "O5": [8.92, -0.12, 9.25], "O6": [6.04, 8.79, 7.03], "O7": [9.26, 0.54, 0.74], "O8": [3.21, 8.21, 4.24], "O9": [7.37, 13.41, 3.68], "O10": [1.26, 9.61, 11.35], "O11": [6.5, 11.57, 6.21], "O12": [5.16, 11.05, 3.72], "O13": [8.3, 5.73, 9.24], "O14": [3.01, 2.7, 5.67], "O15": [9.29, 10.28, 6.3], "O16": [1.17, 6.9, 1.52], "O17": [6.45, 7.54, 3.89], "O18": [9.6, 9.3, 11.13], "O19": [0.4, 8.62, 5.49], "O20": [8.01, 2.88, 9.54], "O21": [9.29, 7.41, 6.0], "O22": [3.98, 9.68, 9.86], "O23": [5.86, 2.96, 6.08], "O24": [5.26, 3.22, 8.71], "O25": [3.63, 4.9, 2.21], "O26": [6.92, 2.19, 1.05], "O27": [11.32, 3.53, 6.54], "O28": [2.97, 9.13, 7.36], "O29": [8.6, 8.38, 8.49], "O30": [8.04, 9.95, 3.77], "O31": [5.69, 5.8, 7.68], "O32": [11.65, 6.33, 7.05], "O33": [6.07, 7.44, 9.97], "O34": [3.59, 5.32, 4.93], "O35": [9.76, 6.69, 3.42], "O36": [2.46, 3.6, 8.33], "O37": [0.7, 0.8, 0.2], "O38": [7.3, 8.3, 1.05], "O39": [4.67, 4.47, 11.12], "O40": [4.44, 2.32, 3.11], "O41": [-0.59, 4.27, 9.55], "O42": [10.25, 3.59, 0.99], "O43": [6.17, 0.18, 9.04], "O44": [7.22, 5.12, 11.94], "O45": [0.8, 5.19, 4.1], "O46": [1.7, 10.59, 3.31], "O47": [2.89, 6.92, 9.91], "O48": [2.9, 0.8, 9.14], "O49": [0.15, 7.43, 9.55], "O50": [6.61, 10.89, 0.46], "O51": [6.46, 4.93, 3.2], "O52": [9.55, 3.8, 3.85], "O53": [9.9, 0.8, 3.59], "O54": [0.5, 0.48, 5.97], "O55": [8.9, 1.73, 6.65], "O56": [0.16, 10.06, 8.44], "O57": [1.88, 4.11, 11.0], "O58": [9.65, 6.49, 0.62], "O59": [10.59, 9.57, 2.28], "O60": [4.03, 1.57, 0.29], "O61": [0.95, 2.18, 3.07], "O62": [2.92, 6.2, 7.37], "O63": [-0.2, 1.56, 8.88], "Y64": [9.75, 3.48, 7.99], "Y65": [6.03, 9.42, 4.78], "Y66": [4.6, 6.49, 3.45], "Y67": [7.4, 3.78, 4.8], "Y68": [0.33, 2.67, 10.79], "Y69": [7.76, 6.56, 2.3], "Y70": [6.23, 4.97, 9.73], "Y71": [1.9, -1.37, 5.56], "Y72": [1.86, 8.81, 9.34], "Y73": [5.47, 3.79, 1.54], "Y74": [1.27, 5.49, 8.82], "Y75": [7.63, 10.21, 7.83], "Y76": [5.14, 0.53, 1.92], "Y77": [10.67, 8.26, 7.6], "Y78": [8.28, 7.58, 10.51], "Y79": [7.5, 0.82, 10.76], "Y80": [4.35, 10.89, 8.0], "Y81": [6.79, 1.95, 7.79], "Y82": [10.51, 11.75, 7.42], "Y83": [4.1, 4.32, 6.89], "Y84": [-0.35, 5.28, 2.22], "Y85": [9.95, 8.81, 4.38], "Y86": [8.99, 4.65, -0.48], "Y87": [1.83, 1.78, 7.3], "Y88": [1.93, 6.74, 5.53], "Y89": [11.24, 8.05, 11.92], "Y90": [11.06, 2.31, 4.8], "Y91": [4.47, 7.55, 8.27], "Y92": [2.95, 5.94, 0.39], "Y93": [11.67, 0.2, 2.39], "Y94": [2.51, 8.91, 2.22], "Y95": [10.78, 11.05, 10.46], "Y96": [3.64, 2.83, 10.08], "Y97": [8.29, 11.86, 4.87], "Y98": [7.64, 6.74, 7.28], "Y99": [2.63, 3.6, 3.69], "Y100": [5.28, 8.99, 0.15], "Y101": [8.83, 2.24, 2.2], "Y102": [10.34, 5.51, 5.44], "Y103": [4.73, 1.3, 5.06], "Y104": [8.48, 10.14, 1.53], "Nb105": [2.81, -0.21, 11.18]}}, "gap_in_hse06_ev": 5.22, "gap_in_r2scan_ev": 4.22, "levels": [{"charges": "+2/+1", "above_valence_edge_in_hse06_ev": 3.42, "below_conduction_edge_in_hse06_ev": 1.8, "above_valence_edge_in_r2scan_ev": 2.75}, {"charges": "+1/0", "above_valence_edge_in_hse06_ev": 3.91, "below_conduction_edge_in_hse06_ev": 1.31, "above_valence_edge_in_r2scan_ev": 3.12}, {"charges": "0/−1", "above_valence_edge_in_hse06_ev": 4.31, "below_conduction_edge_in_hse06_ev": 0.92, "above_valence_edge_in_r2scan_ev": 3.24}], "vertical_levels": [{"from_charge": "+2", "to_charge": "+1", "above_valence_edge_in_hse06_ev": 4.62, "below_conduction_edge_in_hse06_ev": 0.6}, {"from_charge": "+1", "to_charge": "+2", "above_valence_edge_in_hse06_ev": 2.23, "below_conduction_edge_in_hse06_ev": 3.0}, {"from_charge": "+1", "to_charge": "0", "above_valence_edge_in_hse06_ev": 5.11, "below_conduction_edge_in_hse06_ev": 0.11}, {"from_charge": "0", "to_charge": "+1", "above_valence_edge_in_hse06_ev": 2.73, "below_conduction_edge_in_hse06_ev": 2.49}, {"from_charge": "−1", "to_charge": "0", "above_valence_edge_in_hse06_ev": 3.08, "below_conduction_edge_in_hse06_ev": 2.14}], "u_by_charge_in_hse06_ev": {"+1": 0.49, "0": 0.4}, "gained_by_the_glass_itself_in_hse06_ev": 0.13, "states_in_hse06": [{"charge": "+2", "unpaired_electrons": 0, "lowest_of_the_charges_tried_at_fermi_levels": "below 3.42 eV", "formation_energy_in_r2scan_ev": -2.39, "correction_included_in_hse06_ev": 0.46, "bonds_of_the_added_Nb": "O at 1.86, O at 1.91, O at 1.92, O at 1.93, O at 2.02, O at 2.71 Å", "unpaired_electrons_tried_in_either_method": [0], "starts": {"HSE06": 1, "r²SCAN": 10}, "largest_force_ev_per_angstrom": 0.025, "relaxed_positions_of_atoms_that_moved_over_0.15_angstrom": {"O1": [4.06, 7.92, 1.68], "O2": [3.2, 0.35, 6.62], "O4": [3.66, 10.93, 1.2], "O6": [6.28, 8.48, 6.82], "O8": [3.65, 8.39, 4.66], "O9": [7.39, 13.29, 3.56], "O10": [1.0, 9.8, 11.43], "O12": [4.91, 10.98, 3.65], "O13": [8.18, 5.82, 9.31], "O16": [1.01, 6.49, 1.3], "O17": [6.58, 7.61, 3.81], "O22": [3.64, 10.33, 10.22], "O24": [5.18, 3.05, 8.65], "O25": [3.78, 5.11, 2.21], "O28": [3.15, 9.34, 7.67], "O29": [8.76, 8.31, 8.43], "O31": [5.73, 5.75, 7.88], "O33": [6.25, 8.63, 9.6], "O34": [3.71, 5.45, 5.04], "O37": [0.92, 0.91, 0.4], "O38": [7.1, 8.3, 0.95], "O45": [0.92, 5.45, 4.26], "O46": [1.58, 10.62, 3.57], "O47": [3.6, 7.56, 10.28], "O48": [2.62, 1.02, 9.54], "O49": [0.44, 7.39, 9.66], "O53": [10.03, 0.76, 3.48], "O57": [1.87, 4.25, 10.85], "O58": [9.48, 6.66, 0.53], "O59": [10.47, 9.41, 2.32], "O60": [3.88, 1.7, 0.31], "O61": [0.87, 3.03, 2.95], "O62": [2.94, 6.32, 7.59], "Y66": [4.72, 6.61, 3.53], "Y70": [6.38, 4.6, 9.68], "Y71": [1.75, -1.27, 5.93], "Y72": [1.96, 8.93, 9.55], "Y73": [5.56, 3.96, 1.53], "Y75": [7.49, 10.01, 7.94], "Y76": [5.29, 0.75, 1.99], "Y78": [8.18, 7.75, 10.45], "Y80": [4.18, 11.2, 8.28], "Y81": [6.76, 1.82, 7.69], "Y84": [-0.19, 5.01, 2.35], "Y86": [9.09, 4.85, -0.48], "Y87": [1.64, 1.99, 7.24], "Y88": [1.99, 6.81, 5.65], "Y90": [11.19, 2.27, 4.62], "Y91": [4.62, 7.63, 8.22], "Y92": [3.0, 6.16, 0.46], "Y93": [11.53, -0.36, 2.29], "Y94": [3.31, 9.6, 2.89], "Y96": [3.55, 3.05, 10.07], "Y99": [2.73, 3.86, 3.72], "Y100": [5.1, 9.13, 0.02], "Y103": [4.59, 1.32, 5.1], "Y104": [8.34, 10.07, 1.49], "Nb105": [2.77, 0.2, 11.38]}}, {"charge": "+1", "unpaired_electrons": 1, "carriers": "on or beside the defect", "lowest_of_the_charges_tried_at_fermi_levels": "above 3.42 eV and below 3.91 eV", "formation_energy_in_r2scan_ev": 0.36, "correction_included_in_hse06_ev": 0.14, "bonds_of_the_added_Nb": "O at 1.95, O at 1.98, O at 1.98, O at 2.01, O at 2.16, O at 2.55 Å", "atoms_with_most_spin": [{"atom": "Nb105", "spin": 0.73}], "unpaired_electrons_tried_in_either_method": [1], "starts": {"HSE06": 1, "r²SCAN": 12}, "largest_force_ev_per_angstrom": 0.026, "relaxed_positions_of_atoms_that_moved_over_0.15_angstrom": {"O1": [4.06, 7.88, 1.67], "O2": [3.24, 0.32, 6.55], "O4": [3.67, 10.83, 1.15], "O6": [6.28, 8.49, 6.8], "O8": [3.64, 8.38, 4.65], "O10": [1.03, 9.8, 11.42], "O12": [4.9, 10.97, 3.62], "O13": [8.16, 5.84, 9.32], "O16": [1.0, 6.49, 1.29], "O17": [6.57, 7.62, 3.8], "O22": [3.66, 10.29, 10.16], "O24": [5.18, 3.05, 8.65], "O25": [3.77, 5.09, 2.22], "O28": [3.12, 9.32, 7.62], "O29": [8.76, 8.32, 8.43], "O31": [5.73, 5.76, 7.88], "O33": [6.25, 8.63, 9.58], "O34": [3.71, 5.45, 5.04], "O37": [0.78, 0.89, 0.38], "O38": [7.1, 8.3, 0.95], "O45": [0.92, 5.46, 4.26], "O46": [1.58, 10.63, 3.55], "O47": [3.58, 7.53, 10.26], "O48": [2.62, 1.02, 9.36], "O49": [0.43, 7.4, 9.66], "O53": [10.04, 0.77, 3.49], "O57": [1.87, 4.24, 10.85], "O58": [9.47, 6.67, 0.53], "O59": [10.46, 9.41, 2.32], "O60": [3.89, 1.64, 0.23], "O61": [0.88, 3.03, 2.96], "O62": [2.94, 6.32, 7.58], "O63": [-0.36, 1.54, 8.96], "Y66": [4.71, 6.61, 3.52], "Y70": [6.35, 4.6, 9.68], "Y71": [1.77, -1.27, 5.9], "Y72": [1.96, 8.95, 9.53], "Y73": [5.56, 3.94, 1.54], "Y75": [7.48, 10.02, 7.93], "Y76": [5.16, 0.72, 1.88], "Y78": [8.17, 7.78, 10.46], "Y80": [4.18, 11.2, 8.27], "Y81": [6.76, 1.84, 7.69], "Y84": [-0.2, 5.01, 2.37], "Y86": [9.08, 4.86, -0.48], "Y87": [1.7, 1.94, 7.27], "Y88": [2.0, 6.82, 5.65], "Y90": [11.21, 2.28, 4.64], "Y91": [4.62, 7.64, 8.2], "Y92": [3.0, 6.14, 0.45], "Y93": [11.51, -0.35, 2.29], "Y94": [3.3, 9.59, 2.85], "Y96": [3.54, 2.98, 10.08], "Y99": [2.74, 3.85, 3.73], "Y100": [5.05, 9.14, 0.0], "Y104": [8.32, 10.07, 1.49], "Nb105": [2.63, 0.12, 11.32]}}, {"charge": "0", "unpaired_electrons": 2, "carriers": "on or beside the defect", "lowest_of_the_charges_tried_at_fermi_levels": "above 3.91 eV and below 4.31 eV", "formation_energy_in_r2scan_ev": 3.48, "bonds_of_the_added_Nb": "O at 2.02, O at 2.02, O at 2.07, O at 2.08, O at 2.35, O at 2.49 Å", "atoms_with_most_spin": [{"atom": "Nb105", "spin": 1.34}, {"atom": "Y93", "spin": 0.1, "from_the_added_atom_angstrom": 3.3, "bonds": "O at 2.15, O at 2.19, O at 2.25, O at 2.32, O at 2.50, O at 2.97 Å"}], "other_minima": [{"uncorrected_energy_over_this_in_hse06_ev": 0.52, "unpaired_electrons": 2}], "unpaired_electrons_tried_in_either_method": [0, 2], "starts": {"HSE06": 2, "r²SCAN": 19}, "largest_force_ev_per_angstrom": 0.024, "relaxed_positions_of_atoms_that_moved_over_0.15_angstrom": {"O1": [4.04, 7.84, 1.69], "O2": [3.22, 0.33, 6.59], "O4": [3.83, 10.71, 1.17], "O6": [6.27, 8.47, 6.8], "O8": [3.65, 8.36, 4.65], "O10": [1.01, 9.76, 11.45], "O12": [4.87, 10.97, 3.68], "O13": [8.14, 5.84, 9.32], "O16": [0.99, 6.47, 1.29], "O17": [6.57, 7.6, 3.8], "O20": [7.9, 2.87, 9.42], "O22": [3.63, 10.25, 10.21], "O24": [5.16, 3.02, 8.66], "O25": [3.76, 5.07, 2.22], "O28": [3.12, 9.35, 7.65], "O29": [8.74, 8.32, 8.42], "O31": [5.71, 5.75, 7.89], "O33": [6.24, 8.63, 9.58], "O34": [3.7, 5.44, 5.05], "O37": [0.55, 0.88, 0.29], "O38": [7.1, 8.28, 0.95], "O45": [0.92, 5.46, 4.25], "O46": [1.57, 10.63, 3.6], "O47": [3.56, 7.49, 10.25], "O48": [2.49, 1.08, 9.36], "O49": [0.41, 7.39, 9.65], "O53": [10.04, 0.76, 3.48], "O57": [1.86, 4.24, 10.86], "O58": [9.46, 6.66, 0.52], "O59": [10.47, 9.41, 2.32], "O60": [3.85, 1.63, 0.31], "O61": [0.88, 3.01, 2.96], "O62": [2.94, 6.33, 7.57], "O63": [-0.4, 1.58, 8.88], "Y66": [4.71, 6.59, 3.52], "Y70": [6.34, 4.59, 9.69], "Y71": [1.77, -1.26, 5.93], "Y72": [1.95, 8.95, 9.55], "Y75": [7.44, 10.01, 7.94], "Y76": [5.17, 0.7, 1.89], "Y78": [8.17, 7.77, 10.45], "Y80": [4.09, 11.26, 8.37], "Y81": [6.75, 1.81, 7.69], "Y82": [10.38, 11.68, 7.43], "Y84": [-0.2, 4.98, 2.35], "Y86": [9.07, 4.84, -0.49], "Y87": [1.66, 1.95, 7.3], "Y90": [11.2, 2.26, 4.64], "Y91": [4.6, 7.65, 8.21], "Y92": [2.99, 6.12, 0.46], "Y93": [11.57, -0.34, 2.25], "Y94": [3.28, 9.59, 2.86], "Y96": [3.52, 2.95, 10.12], "Y99": [2.74, 3.83, 3.74], "Y100": [5.05, 9.12, 0.03], "Y104": [8.33, 10.07, 1.49], "Nb105": [2.57, 0.05, 11.47]}}, {"charge": "−1", "unpaired_electrons": 1, "carriers": "on or beside the defect", "lowest_of_the_charges_tried_at_fermi_levels": "above 4.31 eV", "formation_energy_in_r2scan_ev": 6.72, "correction_included_in_hse06_ev": 0.05, "bonds_of_the_added_Nb": "O at 2.01, O at 2.09, O at 2.11, O at 2.24, O at 2.30 Å", "atoms_with_most_spin": [{"atom": "Nb105", "spin": 0.72}], "other_minima": [{"uncorrected_energy_over_this_in_hse06_ev": 0.69, "unpaired_electrons": 3}], "unpaired_electrons_tried_in_either_method": [1, 3], "starts": {"HSE06": 2, "r²SCAN": 18}, "largest_force_ev_per_angstrom": 0.038, "relaxed_positions_of_atoms_that_moved_over_0.15_angstrom": {"O4": [3.51, 10.37, 0.99], "O6": [5.88, 9.0, 7.07], "O9": [7.55, 13.47, 3.52], "O10": [1.2, 9.58, 11.54], "O11": [6.54, 11.61, 6.07], "O12": [5.01, 11.04, 3.63], "O20": [7.93, 2.97, 9.38], "O25": [3.77, 4.89, 2.16], "O26": [7.7, 2.95, 0.73], "O42": [10.48, 3.64, 1.0], "O44": [7.22, 5.46, 11.79], "O48": [2.9, 0.72, 9.36], "O50": [6.45, 11.02, 0.59], "O53": [10.06, 0.78, 3.64], "O57": [2.02, 4.04, 11.04], "O60": [5.2, 1.99, 0.17], "Y73": [5.68, 3.83, 1.41], "Y76": [4.65, 0.49, 1.76], "Y79": [7.29, 1.03, 10.88], "Y86": [8.94, 4.54, -0.37], "Y95": [10.6, 11.03, 10.47], "Y96": [3.78, 2.77, 10.17], "Y101": [9.11, 2.29, 2.19], "Nb105": [2.49, -0.36, 11.0]}}]}